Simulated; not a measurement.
{"formula": "Ca3Ag7Al2", "space_group": "R-3m", "property": "optical response and colour of a metal", "method": {"name": "r²SCAN", "program": "dft", "known_error": "In our tests on 21 metals, its reflectance near 633 nm missed the measured one by 4 percentage points in the median, but by 19 to 28 in copper, TiN and AuAl₂, and in an earlier test by 38 in VN."}, "notes": ["The spectrum is that of independent particles, without local fields or spin–orbit coupling. The free electrons' damping isn't calculated, but taken as 0.1 eV. The transitions between bands are smeared by 0.1 eV, and their lifetimes, which would smooth peaks and dips, are left out.", "A reflectance is a flat surface's at normal incidence, and the colour is that of its mirror reflection in daylight. They and ε are means over polarisations. The film is free-standing and has that mean ε, and the sunlight is AM1.5G. The sphere is far smaller than the wavelength, and a value for a range is a mean over photon energy.", "r²SCAN puts the filled d bands of Ag too high, so any transitions from them begin too low, in a true metal by some tenths of an eV.", "The lowest plasmon is taken as the first energy at which ε₁ rises through zero with an ε₂ under 2, or under 5 if that zero is sharp. The strongest peak of energy loss can lie far higher. Over 8 eV ε₁ often grazes zero, so the plasmon can be many eV wide, and another zero could have counted. Its energy hasn't been tested against measurement."], "values": {"unscreened_plasma_energy_of_free_electrons_eV": 4.28, "least_unscreened_plasma_energy_over_polarisations_eV": 3.94, "polarisation_of_plasmon_and_onset": "along c", "lowest_plasmon_eV": 8.69, "interband_onset_eV": null, "reflectance_percent": {"450 nm": 72, "550 nm": 77, "633 nm": 77, "650 nm": 76}, "permittivity_at_633_nm": {"ε1": -15, "ε2": 10}, "interband_ε2": {"0.5 eV": 149, "0.75 eV": 58, "1 eV": 33, "1.25 eV": 21, "1.5 eV": 15, "2 eV": 9.3, "3 eV": 3.0, "5 eV": 5.3}, "plasmonic_quality_−ε1/ε2_at_633_nm": 1.5, "colour_CIELAB": {"L*": 90, "a*": 0, "b*": 4, "C*": 4}, "sunlight_absorbed_by_an_opaque_piece_percent": 23, "daylight_through_a_10_nm_film_percent": 41, "width_of_hyperbolic_range_eV": 0.0, "absorption_of_a_small_sphere_in_water_um2_per_um3": {"400 to 700 nm": 36, "700 to 1350 nm": 3.2}, "mean_interband_ε2_from_800_to_2500_nm": 44}, "structure": {"cell": {"a": 5.694, "c": 26.641}, "sites": [["Ca", "3a", 0, 0, 0], ["Ca", "6c", 0, 0, 0.1415], ["Ag", "3b", 0, 0, 0.5], ["Ag", "18h", 0.1657, 0.8343, 0.2536], ["Al", "6c", 0, 0, 0.333]], "relaxed_in": "r²SCAN", "starting_structure": "a calculated one from the Alexandria database"}, "ground_state": {"method": "r²SCAN", "program": "dft", "energy_above_hull_meV_per_atom": 28, "magnetic_order": "none"}, "notes_on_the_results": {"notes": ["The free electrons' plasma energy is 4.28 eV (3.9 across c and 4.9 along c). The plasmon is given for light polarised along c, where the crystal conducts best. That polarisation's ε₁ first rises through zero at 4.49 eV, but with an ε₂ of 3.6 that is too damped to count as a plasmon. With such a loss a zero counts only if its width is under a fifth of its energy, and this one's width is 1.36 eV. The lowest zero that is sharp, or has little loss, is the plasmon at 8.69 eV.", "Up to 8 eV, the mean ε₂ of the transitions between bands has a local peak of 5.6 at 4.9 eV. For light polarised along c, the ε₂ of the transitions between bands is already over 1 at 0.3 eV, the lowest energy that is looked at, so no onset is given. A clear window, in which it stays under 1 just above the plasmon, is looked for only where the plasmon lies under 5 eV.", "At 633 nm, depending on the polarisation, it reflects 76% across c and 79% along c, a contrast of 3 points.", "Between 0.5 and 5 eV, a small sphere of it in water absorbs with its most prominent peak at 3.16 eV, where its cross-section for each volume is 116 μm² per μm³ and ε is −3.2 + 2.8i. The sphere's plasmon needs ε₁ near −3.5 and a small ε₂.", "From 3.73 eV to 4.48 eV, ε₁ is negative for one polarisation and positive for another. But to count as hyperbolic it has to be larger in size than ε₂ in both, and no such range is 0.05 eV wide. Within that stretch it comes nearest at 4.24 eV, where ε is 0.73 + 4.4i across c and −0.75 + 4.3i along c."]}, "run_times": {"this_property": ["r²SCAN single point with independent-particle optics (12 atoms, 256 k-points, 173 bands, k·p interpolation between the k-points): 1.9 min on 4 vCPUs (AMD EPYC)."]}}